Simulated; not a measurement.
{"formula": "NiIr2Zn3", "space_group": "Cmmm", "property": "optical response and colour of a metal", "method": {"name": "r²SCAN", "program": "dft", "known_error": "In our tests on 21 metals, its reflectance near 633 nm missed the measured one by 4 percentage points in the median, but by 19 to 28 in copper, TiN and AuAl₂, and in an earlier test by 38 in VN."}, "notes": ["The spectrum is that of independent particles, without local fields or spin–orbit coupling. The free electrons' damping isn't calculated, but taken as 0.1 eV. The transitions between bands are smeared by 0.1 eV, and their lifetimes, which would smooth peaks and dips, are left out.", "A reflectance is a flat surface's at normal incidence, and the colour is that of its mirror reflection in daylight. They and ε are means over polarisations. The film is free-standing and has that mean ε, and the sunlight is AM1.5G. The sphere is far smaller than the wavelength, and a value for a range is a mean over photon energy.", "The lowest plasmon is taken as the first energy at which ε₁ rises through zero with an ε₂ under 2, or under 5 if that zero is sharp. The strongest peak of energy loss can lie far higher. Over 8 eV ε₁ often grazes zero, so the plasmon can be many eV wide, and another zero could have counted. Its energy hasn't been tested against measurement."], "structure": {"cell": {"a": 4.136, "b": 12.379, "c": 3.04}, "sites": [["Ni", "2a", 0, 0, 0], ["Ir", "4i", 0, 0.3358, 0], ["Zn", "2c", 0.5, 0, 0.5], ["Zn", "4j", 0, 0.1619, 0.5]], "relaxed_in": "r²SCAN", "starting_structure": "a calculated one from the Alexandria database"}, "values": {"unscreened_plasma_energy_of_free_electrons_eV": 5.8, "least_unscreened_plasma_energy_over_polarisations_eV": 5.37, "polarisation_of_plasmon_and_onset": "along a", "lowest_plasmon_eV": 16.5, "interband_onset_eV": null, "reflectance_percent": {"450 nm": 50, "550 nm": 54, "633 nm": 54, "650 nm": 54}, "permittivity_at_633_nm": {"ε1": -1.9, "ε2": 18}, "interband_ε2": {"0.5 eV": 52, "0.75 eV": 26, "1 eV": 17, "1.25 eV": 15, "1.5 eV": 20, "2 eV": 18, "3 eV": 12, "5 eV": 6.2}, "plasmonic_quality_−ε1/ε2_at_633_nm": 0.11, "colour_CIELAB": {"L*": 78, "a*": 0, "b*": 3, "C*": 4}, "sunlight_absorbed_by_an_opaque_piece_percent": 38, "daylight_through_a_10_nm_film_percent": 26, "width_of_hyperbolic_range_eV": 0.0, "absorption_of_a_small_sphere_in_water_um2_per_um3": {"400 to 700 nm": 18, "700 to 1350 nm": 6.5}, "mean_interband_ε2_from_800_to_2500_nm": 22}, "ground_state": {"method": "r²SCAN", "program": "dft", "energy_above_hull_meV_per_atom": 26, "magnetic_order": "none"}, "notes_on_the_results": {"notes": ["The free electrons' plasma energy is 5.80 eV (6.1 along a, 5.4 along b and 5.9 along c). The plasmon is given for light polarised along a, where the crystal conducts best. That polarisation's ε₁ first rises through zero at 4.16 eV, but with an ε₂ of 6.3 that is too damped to count as a plasmon. The lowest zero that is sharp, or has little loss, is the plasmon at 16.50 eV.", "Up to 8 eV, the mean ε₂ of the transitions between bands has local peaks of 20 at 1.6 eV and 8.3 at 6.0 eV. For light polarised along a, the ε₂ of the transitions between bands is already over 1 at 0.3 eV, the lowest energy that is looked at, so no onset is given. A clear window, in which it stays under 1 just above the plasmon, is looked for only where the plasmon lies under 5 eV.", "At 633 nm, depending on the polarisation, it reflects 53% along a, 53% along b and 56% along c, a contrast of 2 points by the unrounded values.", "Between 0.5 and 5 eV, a small sphere of it in water absorbs with its most prominent peak at 4.40 eV, where its cross-section for each volume is 56 μm² per μm³ and ε is 0.15 + 5.4i for the polarisation that absorbs most. The sphere's plasmon needs ε₁ near −3.5 and a small ε₂.", "From 6.12 eV to 6.65 eV, ε₁ is negative for one polarisation and positive for another, and that is the widest of several such stretches. But to count as hyperbolic it has to be larger in size than ε₂ in both, and no such range is 0.05 eV wide. Within that stretch it comes nearest at 6.17 eV, where ε is −0.55 + 9.0i along a, 0.46 + 8.0i along b and 0.36 + 6.8i along c.", "The remaining notes are on the crystal's structure and ground state.", "Spin–orbit coupling takes the ground state's density of states at the Fermi level from 0.40 to 0.49 per eV per atom."]}, "run_times": {"this_property": ["r²SCAN single point with independent-particle optics (6 atoms, 756 k-points, 378-point k-mesh for the optics, 86 bands, k·p interpolation between the k-points): 61 s on 4 vCPUs (AMD EPYC)."]}}